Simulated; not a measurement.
{"formula": "Cu2Te2O5Br2", "space_group": "P-4", "property": "magnetic ground state among collinear orders", "method": {"name": "r²SCAN+U (U = 3 eV on Cu)", "program": "dft", "known_error": "It can choose the wrong order, or give one to a crystal that really has none, and on three antiferromagnets of divalent Cu in our tests, r²SCAN with a U made the strongest coupling 1.3 to 1.9 times the measured one. Its competing phases and elements may have used one too. Put on one zero, their energies agreed within 0.13 meV per atom in nine of ten, but about one magnetic run in fifty ended in another state."}, "notes": ["The moments are spins alone, and a site's is that within a sphere whose radius is about 0.4 of its atom's shortest bond.", "A label such as O2 counts that element's sites, in the structure's order.", "The values with spin–orbit coupling rest on a further run, with no atom moved and the spins started along c. All the others leave it out.", "In our tests on ten oxides and oxychlorides of divalent Cu, the gap in r²SCAN with a U missed measured ones by 0.4 eV on average, and was from 1.0 too narrow to 0.4 too wide."], "caution": "Some of these results are doubtful; see the notes after them.", "values": {"magnetic_order": "antiferromagnetic", "kind_of_order_is_decided_in_this_method": true, "net_moment_μB_per_formula_unit": 0.0, "site_moments_μB": {"Cu": [0.66, -0.66], "Br": [0.08, -0.08], "O2": [0.07, -0.07], "O3": [0.11, -0.11, 0.0]}, "with_spin_orbit": {"sizes_of_spin_moments_μB": {"Cu": 0.65}}, "without_it_on_the_same_k_points": {"sizes_of_spin_moments_μB": {"Cu": 0.66}}, "list_of_orders": [{"order": "the ground state's order (spins opposed in half of the Cu–Cu pairs at 3.16 Å, all at 4.48 Å, half at 5.07 Å, all at 6.38 Å and half at 6.39 Å)", "energy_meV_per_magnetic_atom": -2.5}, {"order": "spins opposed in none of the Cu–Cu pairs at 3.16 Å, all at 4.48 Å, all at 5.07 Å, all at 6.38 Å and all at 6.39 Å", "energy_meV_per_magnetic_atom": -2.2}, {"order": "spins opposed in half of the Cu–Cu pairs at 3.16 Å, none at 4.48 Å, half at 5.07 Å, all at 6.38 Å and half at 6.39 Å", "energy_meV_per_magnetic_atom": -2.0}, {"order": "spins opposed in none of the Cu–Cu pairs at 3.16 Å, none at 4.48 Å, all at 5.07 Å, all at 6.38 Å and none at 6.39 Å", "energy_meV_per_magnetic_atom": -1.9}, {"order": "spins opposed in all of the Cu–Cu pairs at 3.16 Å, all at 4.48 Å, none at 5.07 Å, all at 6.38 Å and none at 6.39 Å", "energy_meV_per_magnetic_atom": -1.2}, {"order": "parallel spins", "energy_meV_per_magnetic_atom": 0}]}, "structure": {"cell": {"a": 7.913, "c": 6.376}, "sites": [["Cu", "4h", 0.0341, 0.2189, 0.153], ["Te", "4h", 0.1347, 0.3178, 0.6345], ["Br", "4h", 0.2615, 0.4145, 0.1812], ["O", "2g", 0, 0.5, 0.7514], ["O", "4h", 0.0338, 0.746, 0.4417], ["O", "4h", 0.0638, 0.1687, 0.8548]], "relaxed_in": "r²SCAN+U (U = 3 eV on Cu)", "starting_structure": "a measured one from the Crystallography Open Database"}, "ground_state": {"method": "r²SCAN+U", "program": "dft", "energy_above_hull_meV_per_atom": 0}, "notes_on_the_results": {"notes": ["By their coarse meshes of k-points, the list's energies can be several meV off.", "Spins are opposed in half of the Cu–Cu pairs at 3.16 Å and in all at 3.51 Å.", "This is the lowest state found from 14 collinear starts. The list's distances and energies, per Cu, are from rougher runs with fewer k-points, on the structure relaxed from parallel spins. With the full k-points, and relaxed only where that promised a gain, this state lies 2.5 meV per Cu below parallel spins. Relaxing this order promised next to no gain, so its structure is the one to which the parallel start relaxed. The list leaves out further states, from −1.1 up.", "The electrons with a U may settle in several states, and this is the lowest that a search found in this cell."]}}